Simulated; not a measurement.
{"formula": "Ga3Cl7", "space_group": "Pna2_1", "property": "relaxed structure and formation energy", "method": {"name": "r²SCAN+rVV10", "program": "dft"}, "notes": ["A learned potential took the relaxation's first steps, and DFT finished it. No distortion of lower symmetry was looked for, except any that an order of spins or orbitals brings, so the crystal may be unstable against one.", "The hull is built from a list of measured and predicted phases of these elements, in the same method. Most of those were relaxed by a learned potential and then loosely by DFT, which in a few left the potential's cell as it was.", "A label such as Ga1 counts that element's sites, in the structure's order.", "The formation energy is relative to α-Ga and Cl₂ molecules.", "Our list of phases has no other structure of this formula, so none was compared.", "The gap of a halide in r²SCAN+rVV10 is typically 25 to 35% too narrow, by our tests."], "structure": {"cell": {"a": 11.651, "b": 8.67, "c": 10.446}, "sites": [["Ga", "4a", 0.0956, 0.1377, 0], ["Ga", "4a", 0.1151, 0.6217, 0.1088], ["Ga", "4a", 0.1757, 0.0741, 0.3451], ["Cl", "4a", 0.0012, 0.8067, 0.1621], ["Cl", "4a", 0.0177, 0.1797, 0.2801], ["Cl", "4a", 0.0323, 0.4555, 0.9825], ["Cl", "4a", 0.1542, 0.8712, 0.4651], ["Cl", "4a", 0.2064, 0.545, 0.6887], ["Cl", "4a", 0.2161, 0.5235, 0.2586], ["Cl", "4a", 0.2427, 0.7521, 0.978]], "relaxed_in": "r²SCAN+rVV10", "before_relaxation": {"source": "a calculated one from the Materials Project", "space_group": "Pna2_1", "cell": {"a": 12.002, "b": 8.917, "c": 10.547}, "sites": [["Ga", "4a", 0.0923, 0.139, 0], ["Ga", "4a", 0.1177, 0.619, 0.1014], ["Ga", "4a", 0.1773, 0.0697, 0.3376], ["Cl", "4a", 0.0069, 0.8004, 0.1503], ["Cl", "4a", 0.0248, 0.1749, 0.2707], ["Cl", "4a", 0.0372, 0.4529, 0.9802], ["Cl", "4a", 0.1514, 0.8746, 0.4573], ["Cl", "4a", 0.2104, 0.5385, 0.6809], ["Cl", "4a", 0.2153, 0.5275, 0.2522], ["Cl", "4a", 0.2417, 0.743, 0.9679]]}}, "values": {"formation_energy_eV_per_atom": -1.287, "energy_above_hull_meV_per_atom": 14, "cohesive_energy_eV_per_atom": 3.12, "band_gap_eV": 4.35, "gap_is_direct": true, "least_direct_gap_eV": 4.35, "density_g_per_cm3": 2.88, "volume_Å3_per_atom": 26.38, "magnetic_order": "none", "dimensions_of_bonding": 3, "is_polar": true, "nearest_neighbours_Å": {"Ga–Cl": 2.14}, "neighbours": {"Ga1": "4 Cl at 2.86 to 3.14 Å [GaCl₄, all to one side, with angles of 70 to 143°; 3 more Cl at 3.49 to 3.57 Å]", "Ga2 and Ga3": "4 Cl at 2.14 to 2.31 Å [GaCl₄ tetrahedron, angles 101 to 117°]", "Cl1 and Cl6": "1 Ga at 2.14 to 2.16 Å", "Cl2, Cl4 and Cl5": "2 Ga (1 at 2.15 to 2.17 and 1 at 2.93 to 3.14 Å) (89 to 102° apart)", "Cl3": "2 Ga at 2.18 and 2.86 Å (119° apart)", "Cl7": "2 Ga at 2.28 and 2.31 Å (107° apart)"}, "shortest_distances_of_other_pairs_Å": {"Ga–Ga": 3.7}, "lowest_mixture_of_other_formulas": [{"formula": "GaCl2", "space_group": "C2/m", "share_of_atoms": 0.6, "formation_energy_eV_per_atom": -1.258, "structure_is_by_analogy": true}, {"formula": "GaCl3", "space_group": "P2_1/c", "share_of_atoms": 0.4, "formation_energy_eV_per_atom": -1.366, "structure_is_by_analogy": true}], "energy_above_that_mixture_meV_per_atom": 14}, "measured": ["Measured at an unlisted temperature: a = 11.818 Å, b = 8.897 Å and c = 10.575 Å (Zeitschrift für Naturforschung B 45, 1, 1990; COD 7222953). The relaxed volume is 5.1% smaller. In the measured cell, the relaxed fractional coordinates put the farthest atom 0.35 Å from its measured place.", "Measured: density 2.74 g/cm³.", "Measured: volume 27.80 Å³/atom (diffraction)."], "notes_on_the_results": {"notes": ["Through their 4 Cl, Ga1 and Ga3 each share an edge with 1 Ga, and corners with 2 Ga (Ga–Cl–Ga 102 to 119°). Through its 4 Cl, Ga2 shares corners with 2 Ga (Ga–Cl–Ga 107 to 119°).", "The GaCl₂ in the mixture lies 30 meV per atom below a measured form, which is in space group Pnna (COD 2107309).", "The GaCl₃ in the mixture lies 5 meV per atom below a measured form, which is in space group C2/m (COD 8103997).", "The relaxed crystal is itself among the listed phases, one from the Materials Project, and the Materials Project or the COD lists a sample in its space group.", "No moments survive from a start with parallel spins.", "The band gap is direct, at Γ."], "on_the_method": {"known_error": "On compounds with a large volume per atom in our tests, it missed measured formation enthalpies by 0.06 eV per atom and volumes by 1.7% on average. Its competing phases and elements may have used any of our builds. Put on one zero, their energies agreed within 0.13 meV per atom in nine of ten, but about one magnetic run in fifty ended in another state."}}, "run_times": {"relaxation_and_ground_state": ["The learned potential PET-MAD, first guess at the structure, which DFT may not use (40 atoms): 13 s on 4 vCPUs (AMD EPYC).", "r²SCAN+rVV10 single point (40 atoms, 12 k-points, spin-polarised): 23 s on 16 vCPUs (AMD EPYC).", "r²SCAN+rVV10 relaxation, 2 runs (40 atoms): 38 s (12 k-points, 11 steps) and 63 s (54 k-points, 2 steps) on 16 vCPUs.", "r²SCAN+rVV10 single point with band energies, 2 runs (40 atoms, 12 k-points): 10 s (bands at 4 k-points) and 35 s (bands at 46 k-points) on 16 vCPUs (AMD EPYC).", "Together these used 46 vCPU-minutes."]}}